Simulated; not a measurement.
{"formula": "La2AuScTe5", "space_group": "Cmc2_1", "property": "spontaneous polarisation and its reversal", "method": {"name": "r²SCAN+rVV10, with a search for a non-polar structure from which the Berry phase could be followed, at 0 K", "program": "The DFT code, with our own scripts for that search", "known_error": "The error of these figures isn't known, since our tests against measurement counted no such run."}, "notes": ["The search went on to far references, which take a large shear, or a shift of over 1.2 Å for some atom or 0.56 Å as a root mean square.", "Of two far references that were found, DFT was given only the one that a learned potential, PET-OMat, chose after relaxing each itself. No value here is the potential's.", "References were sought only in the crystal's primitive cell. An antipolar order that needs a larger cell wasn't tried, and could lie far lower, even below the crystal.", "The values leave out spin–orbit coupling.", "The remaining notes are on the crystal's structure and ground state.", "The ground state's band edges weren't searched for again with spin–orbit coupling, so its gap with that may be too wide. The ground state's two gaps alone don't show whether spin–orbit coupling has inverted the bands.", "Without spin–orbit coupling, a narrow gap in r²SCAN+rVV10 of a compound of Sb, Te, Hg or Tl can be too wide as well as too narrow."], "values": {"spontaneous_polarisation_μC_per_cm2": null, "switching_barrier_upper_bound_meV_per_atom": null, "polar_well_depth_upper_bound_meV_per_atom": null, "ideal_switching_field_upper_bound_MV_per_cm": null}, "structure": {"cell": {"a": 4.347, "b": 18.966, "c": 12.997}, "sites": [["La", "4a", 0, 0.115, 0], ["La", "4a", 0, 0.1242, 0.3813], ["Au", "4a", 0, 0.4252, 0.2371], ["Sc", "4a", 0, 0.1871, 0.6803], ["Te", "4a", 0, 0.042, 0.6249], ["Te", "4a", 0, 0.2898, 0.0283], ["Te", "4a", 0, 0.3007, 0.343], ["Te", "4a", 0, 0.3484, 0.6885], ["Te", "4a", 0, 0.499, 0.9164]], "relaxed_in": "r²SCAN+rVV10", "starting_structure": "a calculated one from the Alexandria database"}, "ground_state": {"method": "r²SCAN+rVV10", "program": "dft", "energy_above_hull_meV_per_atom": 37, "magnetic_order": "none"}, "notes_on_the_results": {"notes": ["This run failed a check, so its figures are only in these notes, as calculated, and aren't given as values. In r²SCAN+rVV10 the crystal's own gap is only 0.14 eV, under our limit of 0.15 eV, below which a Berry phase may not be converged.", "No polarisation or barrier is given. The reference is a non-polar structure halfway to the reversed crystal, but it has no gap, or nearly none, in r²SCAN+rVV10 (whose gaps are usually too narrow). Each atom is taken straight to a nearby place of its kind in the reversed copy, so routes on which a group turns far, and most on which layers slide, aren't tried.", "Relaxed with its symmetry held, the reference has space group Cmcm, and came out 38.7 meV per atom above the crystal.", "With its own axes and origin, it has a = 4.387 Å, b = 18.528 Å and c = 13.303 Å, with La at 8f (0, 0.3856, 0.0701), Au at 4c (0, 0.0952, 0.25), Sc at 4c (0, 0.691, 0.25), Te at 4a (0, 0, 0), Te at 4c (0, 0.5123, 0.25), Te at 4c (0, 0.8464, 0.25) and Te at 8f (0, 0.1994, 0.0911).", "A far one, in space group P2_1/c, lies 329 meV per atom above the crystal. It gives no polarisation, since it has no gap, or nearly none, in r²SCAN+rVV10 (whose gaps are usually too narrow)."]}, "run_times": {"this_property": ["r²SCAN+rVV10 relaxation, 4 runs (18 atoms): from 14 s (80 k-points, 5 steps) to 59 s (48 k-points, 12 steps) on 16 vCPUs, summing to 2.5 min.", "r²SCAN+rVV10 single point, 2 runs (18 atoms): 29 s (180 k-points) and 41 s (144 k-points) on 16 vCPUs (Intel Xeon).", "The learned potential PET-OMat, screening of polarisation-switching paths (18 atoms, 2 paths): 20 s on 4 vCPUs (AMD EPYC).", "r²SCAN+rVV10 single point with band energies, 3 runs (18 atoms, 84 k-points): from 14 s (bands at 15 k-points) to 36 s (bands at 39 k-points) on 16 vCPUs, summing to 84 s.", "Together these used 83 vCPU-minutes."]}}